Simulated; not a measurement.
{"formula": "CaSc4Cu5", "space_group": "P4/mmm", "property": "relaxed structure and formation energy", "method": {"name": "r²SCAN", "program": "dft", "known_error": "On alloys and other crystals with few anions or none in our tests, it missed measured formation enthalpies by 0.05 eV per atom and volumes by 1.5% on average. Its competing phases and elements may have used any of our builds. Put on one zero, their energies agreed within 0.13 meV per atom in nine of ten, but about one magnetic run in fifty ended in another state."}, "notes": ["A learned potential took the relaxation's first steps, and DFT finished it. No distortion of lower symmetry was looked for, except any that an order of spins or orbitals brings, so the crystal may be unstable against one.", "The hull is built from a list of measured and predicted phases of these elements, in the same method. Most of those were relaxed by a learned potential and then loosely by DFT, which in a few left the potential's cell as it was.", "In our tests the cohesive energies of 22 transition metals missed by 0.4 eV per atom on average, and a compound carries its elements' errors in proportion.", "The states at the Fermi level are averaged over about 0.1 eV.", "A label such as Sc1 counts that element's sites, in the structure's order.", "The formation energy is relative to fcc Ca, hcp Sc (ferromagnetic in r²SCAN, unlike the real metal; the moments lower that metal by about 40 meV per Sc atom) and fcc Cu.", "Our list of phases has no other structure of this formula, so none was compared."], "values": {"formation_energy_eV_per_atom": -0.212, "energy_above_hull_meV_per_atom": 26, "cohesive_energy_eV_per_atom": 3.98, "band_gap_eV": 0.0, "states_at_fermi_level_per_eV_per_atom": 0.6, "unenhanced_sommerfeld_coefficient_mJ_per_K2_per_mol_of_atoms": 1.42, "density_g_per_cm3": 5.01, "volume_Å3_per_atom": 17.82, "magnetic_order": "none", "dimensions_of_bonding": 3, "is_polar": false, "nearest_neighbours_Å": {"Sc–Cu": 2.72, "Ca–Cu": 3.1}, "neighbours": {"Ca": "8 Cu at 3.10 Å, 4 Ca at 3.29 Å and 2 Sc at 3.47 Å", "Sc1": "8 Cu (4 at 2.72 and 4 at 2.81 Å), 5 Sc (1 at 3.19 and 4 at 3.29 Å) and 1 Ca at 3.47 Å", "Sc2": "8 Cu (4 at 2.82 and 4 at 2.83 Å) and 6 Sc (1 at 3.19, 1 at 3.20 and 4 at 3.29 Å)", "Cu1": "8 Sc at 2.82 Å and 6 Cu (2 at 3.21 and 4 at 3.29 Å)", "Cu2": "4 Sc at 2.72 Å, 5 Cu (1 at 2.99 and 4 at 3.29 Å) and 4 Ca at 3.10 Å", "Cu3": "8 Sc (4 at 2.81 and 4 at 2.83 Å) and 6 Cu (1 at 2.99, 1 at 3.21 and 4 at 3.29 Å)"}, "lowest_mixture_of_other_formulas": [{"formula": "ScCu", "space_group": "Pm-3m", "share_of_atoms": 0.7, "formation_energy_eV_per_atom": -0.27, "structure_is_from": "the Materials Project"}, {"formula": "Ca2Cu", "space_group": "Pnma", "share_of_atoms": 0.15, "formation_energy_eV_per_atom": -0.084, "structure_is_from": "the Materials Project"}, {"formula": "ScCu2", "space_group": "I4/mmm", "share_of_atoms": 0.15, "formation_energy_eV_per_atom": -0.245, "structure_is_from": "the Materials Project"}], "energy_above_that_mixture_meV_per_atom": 26}, "structure": {"cell": {"a": 3.286, "c": 16.51}, "sites": [["Ca", "1a", 0, 0, 0], ["Sc", "2g", 0, 0, 0.2099], ["Sc", "2g", 0, 0, 0.4031], ["Cu", "1d", 0.5, 0.5, 0.5], ["Cu", "2h", 0.5, 0.5, 0.1243], ["Cu", "2h", 0.5, 0.5, 0.3055]], "relaxed_in": "r²SCAN", "before_relaxation": {"source": "a calculated one from the Alexandria database", "space_group": "P4/mmm", "cell": {"a": 3.295, "c": 16.733}, "sites": [["Ca", "1a", 0, 0, 0], ["Sc", "2g", 0, 0, 0.209], ["Sc", "2g", 0, 0, 0.4034], ["Cu", "1d", 0.5, 0.5, 0.5], ["Cu", "2h", 0.5, 0.5, 0.1227], ["Cu", "2h", 0.5, 0.5, 0.3052]]}}, "notes_on_the_results": {"notes": ["No lower state came from starting with parallel or opposed spins."]}, "run_times": {"relaxation_and_ground_state": ["The learned potential PET-MAD, first guess at the structure, which DFT may not use (10 atoms): 9 s on 4 vCPUs (AMD EPYC).", "r²SCAN single point, 9 runs (10 atoms): from 12 s (256 k-points, light settings) to 28 s (256 k-points, spin-polarised, light settings) on 4 vCPUs (AMD EPYC), summing to 3.2 min.", "r²SCAN single point, 2 runs (20 atoms, 128 k-points, spin-polarised, light settings): 14 to 17 s each on 16 vCPUs (AMD EPYC).", "r²SCAN relaxation (10 atoms, 256 k-points, 4 steps): 10 s on 16 vCPUs (AMD EPYC).", "r²SCAN single point with band energies (10 atoms, 288 k-points, bands at 141 k-points): 14 s on 16 vCPUs (AMD EPYC).", "Together these used 28 vCPU-minutes."]}}